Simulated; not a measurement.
{"formula": "BaPdCu", "space_group": "P-6m2", "property": "orbital make-up of the electronic states", "method": {"name": "r²SCAN, with Löwdin's projections of the states", "program": "our DFT code", "known_error": "In our tests on 61 crystals, our DFT code and VASP agreed within 0.05 eV on a centre and 1 point on a share nine times in ten, but another choice of orbitals often changes a share by 10 to 60% of itself, and typically moves a centre by 0.1 eV, or by 0.3 for an early metal's d and 0.7 for a metal's p."}, "notes": ["Our DFT code projects the states on free atoms' orbitals, made orthogonal by Löwdin's method, and our own script averages over energy, so counts and shares are approximate.", "A shell's centre is the mean energy of the middle 80% of its filled states, over all its element's atoms, and its marks are the means around their 10% and 90% points. Its count includes its share of the bonds, so a formally empty shell has one too.", "Energies are from the Fermi level, and states are counted down to −12 eV, or −17 for Ba 5p. A shell may have gaps between its marks, so its centre is a mean and needn't be a level. Weight in a distant band can pull a mark far out, and the centre too.", "Densities of states are of both spins, and are converged to about 5%, except beside narrow peaks and in dips. Those at the Fermi level are averaged over about 0.1 eV, so beside a steep edge they take in its tail.", "The rest of the states lies in shells that aren't named, such as most elements' outer s, or in no orbital, as between the atoms. Most metals' empty p shells aren't projected on, so their neighbours' counts and shares take in part of that weight.", "The empty d shell of Ba is projected on for the shares, and not for the counts.", "The d shell of Ba is wide enough to take in part of the neighbours' states, so its weight at the Fermi level can be too high.", "These states are calculated without spin–orbit coupling, which would split Ba 5p."], "structure": {"cell": {"a": 4.398, "c": 4.489}, "sites": [["Ba", "1a", 0, 0, 0], ["Pd", "1d", "1/3", "2/3", 0.5], ["Cu", "1f", "2/3", "1/3", 0.5]], "relaxed_in": "r²SCAN", "starting_structure": "a calculated one from the Alexandria database"}, "values": {"filled_shells": {"Ba 5p": {"electrons_per_atom": 6.0, "centre_eV": -13.57, "lower_mark_eV": -13.8, "upper_mark_eV": -13.3}, "Pd 4d": {"electrons_per_atom": 9.6, "centre_eV": -2.62, "lower_mark_eV": -3.6, "upper_mark_eV": -1.5}, "Cu 3d": {"electrons_per_atom": 9.8, "centre_eV": -2.54, "lower_mark_eV": -3.3, "upper_mark_eV": -1.6}}, "states_at_the_fermi_level_per_eV_per_atom": 0.36, "mean_states_per_eV_per_atom_in_ranges_from_the_fermi_level": {"−1.5 to 0 eV": 0.52, "−0.3 to 0 eV": 0.38, "0 to 0.3 eV": 0.4, "0 to 1.5 eV": 0.46}, "shares_at_the_fermi_level_percent": {"Ba 5d": 34, "Pd 4d": 16, "Cu 3d": 11, "the rest": 38}, "states_at_the_fermi_level_per_eV_per_atom_of_its_element": {"Ba 5d": 0.37, "Pd 4d": 0.17, "Cu 3d": 0.12}}, "ground_state": {"method": "r²SCAN", "program": "our DFT code", "energy_above_hull_meV_per_atom": 65, "magnetic_order": "none"}, "notes_on_the_results": {"notes": ["Within 1.5 eV of the Fermi level the density of states, per eV and atom and averaged over about 0.1 eV, is highest (1.65) at the lower end of that range. Within 1.5 eV of the Fermi level it is lowest (0.23) at −0.80 eV."]}, "run_times": {"this_property": ["Our DFT code, r²SCAN single point with density of states, 2 runs (3 atoms, 648 k-points, 4,335-point k-mesh for the density of states): 16 to 24 s each on 4 vCPUs (AMD EPYC).", "Of these, the runs added for the analysis of the shells (methods run: r²SCAN) used 64 vCPU-seconds.", "Of these, the runs added for the analysis of the Fermi level (methods run: r²SCAN) used 96 vCPU-seconds.", "A calculation may also rest on runs that weren't added for it."]}}